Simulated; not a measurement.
{"material": "amorphous SiO₂/largely crystalline HfO₂ with an oxide layer of 50% In and 50% Sn", "family": "dipole layers between amorphous silica and largely crystalline hafnia", "design": {"dopant": "Sn", "codopant": "In", "share": 50}, "added_cations_1e14_per_cm2": {"In": 3.63, "Sn": 3.63}, "method": "Learned potentials made this structure. NEP89 quenched the two films, and PET-MAD relaxed them, and then, with every mass set to 25 u, melted the middle of the stack at 5000 K, held it at 3200 K for 4.5 ps, cooled it to 1400 K in 9 ps and then to 100 K, and relaxed it. r²SCAN at 500 eV (PAW, Γ point, dipole correction) then relaxed it for up to 12 steps, towards 0.12 eV/Å. Atoms tagged 0 stayed where the potentials put them, and those tagged 2 moved as one body. The undoped stacks' and crystalline oxides' values were calculated beforehand in the DFT code, with the same PAW files. A threshold shift is the vacuum step of a blank, which is the same stack with a layer of HfO₂, less this stack's.", "check_against_measurements": "This method missed its check: for six elements, differences between mean shifts were 0.32 V off, where 0.25 was allowed and predicting no change gives 0.44. That supports a large change's direction, and not its size. The other quantities are unchecked. No measured shift was compared for In. No measured shift was compared for Sn.", "limits": "There is no silicon channel, gate metal or fixed charge, and the layer was put at the interface by hand. The potentials have no explicit long-range electrostatics. PET-MAD's energies favour large dipoles more than r²SCAN's do, so it probably exaggerates differences between layers. The slab's free faces can set its gap. The melt's height is fixed by an assumed volume for each oxide, which the added thickness mostly repeats.", "note": "This is one small glass. Its step scatters from glass to glass by 0.6 to 1.2 V, depending on the layer, so only the mean of many is a prediction. A state's shares are as the DFT code divides it among the atoms, and another division would give other shares.", "zero_of_the_shifts": "The blank only adds HfO₂ to HfO₂, which should shift nothing, yet its vacuum step lies 0.26 ± 0.05 V from that of the stack with no layer, for an unknown cause. So the zero of these shifts is unsure by about that much, and those from the blank were mostly more negative than the measured ones. This layer's mean shift is negative from the blank and positive from the stack with no layer, so the calculation doesn't show which way it moves a threshold.", "threshold_shift_of_all_cells_V": {"mean": -0.106, "standard_error": 0.069, "cells": 125, "mean_from_the_stack_with_no_layer": 0.149}, "r2SCAN": {"vacuum_step_hafnia_less_silica_eV": -1.379, "slab_gap_eV": 2.493, "highest_filled_state_shares": {"Si": 0.0, "O": 0.95, "Hf": 0.04, "Sn": 0.0, "In": 0.0}, "lowest_empty_state_shares": {"Si": 0.03, "O": 0.54, "Hf": 0.02, "Sn": 0.12, "In": 0.3}, "threshold_shift_V": -0.554, "largest_force_left_eV_per_angstrom": 0.132, "dopants": {"In": {"effective_coordination_number": 4.73, "oxygen_bond_angstrom": 2.139, "share_of_its_oxygens_on_Si": 0.21, "share_of_its_oxygens_on_Hf": 0.57}, "Sn": {"effective_coordination_number": 4.97, "oxygen_bond_angstrom": 2.026, "share_of_its_oxygens_on_Si": 0.37, "share_of_its_oxygens_on_Hf": 0.47}}, "Si_O_Si_bridges": 43, "oxygens_on_one_Si": 10, "O_O_bonds": 0}, "structure_from_the_learned_potentials": {"cell_angstrom": [10.5, 10.5, 29.0], "elements": "Si O O O O Si Si O O O Si O Si O O Si Si O Si Si O O O O O O O Si O O Si O O O O O O O Si O Si Si O O Si O Si O O O O Si O O O O Si O O O Si O O Si O O Si O O Si Si Si O Hf Hf O O O O O O O O Hf O Hf O O O O O Hf O Hf O Hf O O O O O Hf Hf O O Hf Hf O O O O O Hf Hf O O O O Hf Hf O O O O Hf Hf O O O O Hf Hf O O Hf Hf O Hf Hf O O O Hf O O O Sn O O O Sn In Sn O O O In In In O O O Sn O O O", "tags": "0000010110110111001010101011001011000011011001010110110111100001101001002212221211111122212121211221211122121112221111221221121112222221122122111111111111111111111111", "positions_angstrom": [[2.89, 8.423, 5.721], [7.888, 6.806, 6.069], [8.286, 2.009, 7.048], [9.665, 8.575, 5.573], [4.387, 8.602, 5.146], [8.142, 1.471, 14.941], [6.776, 9.222, 8.603], [4.17, 3.529, 9.891], [10.492, 5.696, 13.359], [8.072, 8.752, 7.739], [9.003, 0.137, 12.612], [10.057, 6.163, 10.76], [1.938, 3.24, 6.788], [7.33, 0.074, 9.264], [8.18, 4.794, 12.97], [9.203, 5.166, 9.763], [1.843, 8.073, 8.262], [3.144, 2.26, 6.309], [7.057, 5.086, 11.862], [1.388, 6.0, 6.263], [6.111, 1.999, 10.413], [4.971, 0.527, 5.556], [2.742, 9.431, 12.02], [1.742, 9.541, 5.364], [10.239, 3.955, 9.54], [8.966, 5.626, 8.258], [7.8, 4.813, 10.439], [8.974, 5.67, 14.06], [0.643, 9.047, 7.721], [0.4, 2.81, 6.484], [10.218, 1.35, 10.195], [2.182, 4.626, 6.025], [4.149, 7.338, 11.075], [5.667, 8.364, 15.898], [7.006, 9.18, 5.311], [5.868, 2.868, 6.0], [1.496, 6.551, 7.794], [10.315, 5.756, 5.965], [2.683, 8.008, 11.261], [6.235, 8.289, 9.802], [8.16, 8.385, 6.144], [7.419, 1.108, 10.485], [6.986, 0.287, 14.841], [10.125, 0.452, 6.093], [8.85, 5.644, 6.634], [1.126, 2.118, 10.567], [0.329, 9.528, 6.183], [2.021, 8.248, 9.818], [4.987, 1.571, 8.06], [8.746, 2.027, 10.378], [1.755, 7.005, 12.1], [9.874, 1.693, 7.065], [10.115, 0.166, 11.363], [5.684, 8.954, 12.432], [2.157, 7.042, 5.286], [7.542, 0.296, 11.878], [5.699, 7.812, 11.255], [1.672, 4.584, 11.168], [9.022, 9.359, 13.591], [5.635, 9.435, 7.476], [4.702, 1.822, 6.467], [6.578, 3.609, 8.362], [3.113, 8.473, 7.338], [0.681, 5.831, 11.888], [9.055, 1.299, 16.271], [1.97, 3.516, 8.373], [1.269, 3.578, 9.841], [10.328, 1.296, 8.55], [8.047, 4.34, 6.17], [5.392, 2.752, 9.171], [7.188, 3.207, 6.892], [5.518, 9.542, 5.862], [3.555, 2.115, 22.027], [0.054, 0.645, 23.42], [3.566, 4.907, 19.737], [7.051, 2.114, 22.031], [5.3, 4.602, 23.796], [5.306, 7.043, 23.847], [0.214, 0.915, 18.05], [5.307, 9.852, 23.793], [4.05, 0.247, 14.691], [3.221, 5.923, 17.476], [8.751, 8.701, 20.162], [5.35, 2.093, 18.493], [1.977, 0.772, 19.823], [0.051, 4.929, 19.67], [0.052, 4.643, 21.839], [0.049, 7.366, 22.034], [0.06, 9.894, 21.835], [8.927, 0.699, 19.9], [1.807, 9.849, 23.79], [5.452, 7.078, 17.595], [3.552, 4.643, 21.841], [7.122, 4.816, 19.678], [0.053, 2.117, 22.033], [8.805, 7.542, 18.43], [0.045, 8.789, 18.349], [3.553, 7.364, 22.037], [8.801, 4.602, 23.795], [0.063, 6.323, 18.096], [7.057, 7.362, 22.028], [1.728, 2.376, 18.389], [1.766, 7.497, 18.293], [3.864, 0.635, 17.909], [1.807, 1.79, 23.843], [3.556, 0.644, 23.418], [8.856, 2.026, 18.43], [8.799, 7.047, 23.854], [7.193, 2.82, 14.982], [7.04, 0.925, 18.232], [5.407, 5.424, 16.192], [3.559, 9.889, 21.836], [7.053, 5.896, 23.424], [8.801, 3.232, 22.322], [5.288, 8.785, 20.297], [7.388, 6.044, 17.71], [5.043, 2.777, 16.5], [1.89, 8.703, 20.072], [7.052, 0.647, 23.422], [8.802, 8.482, 22.319], [8.804, 8.682, 16.485], [1.8, 4.599, 23.795], [8.807, 9.855, 23.787], [5.303, 5.94, 19.369], [0.231, 10.186, 19.793], [1.802, 8.48, 22.319], [3.81, 8.39, 18.154], [5.266, 0.753, 20.029], [8.696, 3.434, 20.14], [5.301, 1.795, 23.849], [5.302, 3.234, 22.322], [5.306, 8.48, 22.32], [1.797, 7.041, 23.849], [7.054, 9.892, 21.838], [0.048, 5.895, 23.425], [6.975, 9.957, 19.737], [5.498, 3.472, 20.148], [1.804, 3.232, 22.319], [3.55, 5.894, 23.426], [1.731, 3.556, 20.157], [8.801, 1.795, 23.849], [7.054, 4.64, 21.84], [3.686, 9.967, 19.705], [3.62, 3.371, 18.499], [8.04, 6.963, 14.334], [1.796, 8.984, 16.479], [4.291, 10.273, 12.807], [8.767, 6.018, 19.902], [10.443, 3.437, 18.313], [7.228, 3.468, 18.008], [7.521, 8.779, 14.944], [3.819, 9.648, 16.383], [3.587, 4.244, 16.239], [5.824, 4.208, 12.281], [4.552, 1.677, 12.547], [1.905, 6.064, 19.802], [5.15, 2.163, 14.535], [3.934, 3.652, 11.974], [10.434, 9.976, 16.474], [9.117, 1.442, 13.622], [6.631, 6.655, 11.798], [8.984, 4.871, 15.484], [7.192, 4.508, 16.248], [3.769, 3.788, 14.198], [2.05, 3.027, 16.533], [6.881, 8.413, 18.378]]}, "structure_after_r2SCAN": {"cell_angstrom": [10.5, 10.5, 29.0], "elements": "Si O O O O Si Si O O O Si O Si O O Si Si O Si Si O O O O O O O Si O O Si O O O O O O O Si O Si Si O O Si O Si O O O O Si O O O O Si O O O Si O O Si O O Si O O Si Si Si O Hf Hf O O O O O O O O Hf O Hf O O O O O Hf O Hf O Hf O O O O O Hf Hf O O Hf Hf O O O O O Hf Hf O O O O Hf Hf O O O O Hf Hf O O O O Hf Hf O O Hf Hf O Hf Hf O O O Hf O O O Sn O O O Sn In Sn O O O In In In O O O Sn O O O", "tags": "0000010110110111001010101011001011000011011001010110110111100001101001002212221211111122212121211221211122121112221111221221121112222221122122111111111111111111111111", "positions_angstrom": [[2.89, 8.423, 5.721], [7.888, 6.806, 6.069], [8.286, 2.009, 7.048], [9.665, 8.575, 5.573], [4.387, 8.602, 5.146], [8.788, 1.22, 14.825], [6.776, 9.222, 8.603], [4.251, 3.591, 9.874], [10.848, 5.467, 13.278], [8.072, 8.752, 7.739], [9.137, -0.154, 12.4], [10.185, 6.158, 10.732], [1.938, 3.24, 6.788], [7.321, 0.008, 9.379], [8.457, 4.772, 12.888], [9.288, 5.185, 9.748], [1.843, 8.073, 8.262], [3.144, 2.26, 6.309], [7.238, 5.006, 11.887], [1.388, 6.0, 6.263], [6.155, 1.988, 10.382], [4.971, 0.527, 5.556], [2.884, 9.407, 12.021], [1.742, 9.541, 5.364], [10.278, 3.943, 9.541], [8.966, 5.626, 8.258], [7.88, 4.846, 10.414], [9.396, 5.415, 14.027], [0.643, 9.047, 7.721], [0.4, 2.81, 6.484], [10.244, 1.304, 10.155], [2.182, 4.626, 6.025], [4.214, 7.279, 10.982], [6.316, 8.191, 15.714], [7.006, 9.18, 5.311], [5.868, 2.868, 6.0], [1.496, 6.551, 7.794], [10.315, 5.756, 5.965], [2.789, 8.011, 11.216], [6.337, 8.113, 9.7], [8.16, 8.385, 6.144], [7.47, 1.123, 10.527], [7.709, 0.017, 14.969], [10.125, 0.452, 6.093], [8.85, 5.644, 6.634], [1.128, 2.084, 10.573], [0.329, 9.528, 6.183], [2.075, 8.28, 9.806], [4.987, 1.571, 8.06], [8.802, 2.027, 10.398], [1.876, 7.001, 12.049], [9.874, 1.693, 7.065], [10.102, -0.054, 11.059], [5.821, 8.96, 12.186], [2.157, 7.042, 5.286], [7.633, 0.44, 11.991], [5.779, 7.704, 11.164], [1.817, 4.559, 11.074], [8.998, 8.882, 13.02], [5.635, 9.435, 7.476], [4.702, 1.822, 6.467], [6.578, 3.609, 8.362], [3.113, 8.473, 7.338], [0.87, 5.786, 11.786], [9.792, 1.314, 16.088], [1.97, 3.516, 8.373], [1.299, 3.535, 9.837], [10.328, 1.296, 8.55], [8.047, 4.34, 6.17], [5.428, 2.745, 9.158], [7.188, 3.207, 6.892], [5.518, 9.542, 5.862], [4.426, 1.912, 21.75], [0.925, 0.441, 23.143], [4.365, 4.726, 19.498], [7.921, 1.911, 21.754], [6.17, 4.399, 23.519], [6.176, 6.84, 23.57], [1.069, 0.697, 17.756], [6.177, 9.648, 23.516], [4.845, 0.261, 14.517], [3.919, 5.758, 17.292], [9.622, 8.502, 19.865], [6.182, 1.901, 18.265], [2.806, 0.554, 19.576], [0.885, 4.718, 19.409], [0.922, 4.439, 21.562], [0.92, 7.162, 21.757], [0.93, 9.69, 21.558], [9.789, 0.506, 19.606], [2.678, 9.645, 23.513], [6.273, 6.923, 17.416], [4.422, 4.44, 21.564], [7.951, 4.643, 19.417], [0.923, 1.914, 21.756], [9.652, 7.308, 18.148], [0.892, 8.565, 18.056], [4.423, 7.16, 21.76], [9.671, 4.399, 23.518], [0.896, 6.096, 17.827], [7.927, 7.158, 21.751], [2.601, 2.132, 18.138], [2.598, 7.283, 18.056], [4.655, 0.525, 17.666], [2.677, 1.587, 23.566], [4.426, 0.441, 23.141], [9.7, 1.855, 18.146], [9.669, 6.843, 23.577], [7.85, 2.549, 14.556], [7.86, 0.732, 17.994], [6.083, 5.344, 15.996], [4.429, 9.685, 21.559], [7.924, 5.692, 23.146], [9.672, 3.029, 22.045], [6.165, 8.585, 20.0], [8.14, 5.808, 17.51], [5.92, 2.785, 16.149], [2.728, 8.503, 19.817], [7.922, 0.443, 23.145], [9.673, 8.279, 22.042], [9.683, 8.544, 16.159], [2.671, 4.395, 23.518], [9.677, 9.652, 23.51], [6.095, 5.762, 19.159], [1.059, 9.959, 19.516], [2.672, 8.276, 22.042], [4.612, 8.238, 17.928], [6.1, 0.567, 19.768], [9.547, 3.269, 19.857], [6.171, 1.592, 23.572], [6.172, 3.031, 22.044], [6.176, 8.277, 22.043], [2.667, 6.837, 23.572], [7.924, 9.688, 21.561], [0.918, 5.691, 23.148], [7.842, 9.77, 19.457], [6.323, 3.273, 19.888], [2.674, 3.029, 22.042], [4.42, 5.69, 23.149], [2.63, 3.35, 19.884], [9.671, 1.592, 23.572], [7.924, 4.436, 21.563], [4.525, 9.773, 19.453], [4.478, 3.24, 18.181], [8.543, 6.666, 14.548], [2.662, 8.819, 16.174], [4.48, 10.284, 12.665], [9.612, 5.833, 19.635], [11.327, 3.21, 18.079], [7.994, 3.238, 17.799], [8.146, 8.568, 14.844], [4.651, 9.53, 16.14], [4.286, 4.123, 16.082], [6.171, 3.888, 12.295], [4.524, 1.686, 12.373], [2.706, 5.881, 19.597], [5.775, 2.266, 14.062], [4.132, 3.718, 11.927], [11.315, 9.783, 16.215], [9.736, 0.886, 13.52], [6.559, 6.491, 11.866], [9.516, 4.447, 15.322], [7.692, 4.159, 16.026], [4.238, 3.866, 14.056], [2.886, 2.741, 16.277], [7.767, 8.253, 18.05]]}, "run_times": ["melt and quench of 2 cells with the learned potential PET-MAD, 64 runs (166 atoms): 2,500 to 6,075 s each on 4 vCPUs (AMD EPYC, Intel Xeon).", "r²SCAN relaxation, 127 runs (166 atoms): 131 to 1,155 s each on 16 vCPUs (AMD EPYC, Intel Xeon).", "HSE06 single point, 4 runs (166 atoms): 437 to 1,219 s each on 16 vCPUs (AMD EPYC, Intel Xeon)."]}